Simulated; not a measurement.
{"title": "HCl turning OH into H₂O, on bare amorphous HfO₂ (after 1 HCl)", "sort": "an anion's removal by an acid", "process": "chemical etching, by neutral molecules or atoms in a vacuum, with no ions, light or solvent", "equation": "*Hf + *OH + HCl(g) → *Hf–Cl + H₂O(g)", "notation": "A star marks an atom that is bound to the rest of the solid, a dot a dangling bond, and (g) one molecule or atom in the gas. A cation is written with every halogen that touches it, shared ones included, and without its other anions, so that isn't its valence.", "surface": "bare amorphous HfO₂. The surface had already been through *Hf + *O + HCl(g) → *Hf–Cl + *O–H. Each earlier step gave the lowest such product that a search found, whatever its barrier.", "molecules": ["HCl, hydrogen chloride"], "series": [{"series": "A molecule parts over two of the surface's atoms (the etchant: HCl; the proton's relay: none; the earlier steps: 1 × HCl on one anion; the atoms to which its halves are drawn: a cation and OH)", "what_changes": "the surface and its site", "here": "bare amorphous HfO₂; Hf and OH"}, {"series": "A molecule parts over two of the surface's atoms (the etchant: HX; the proton's relay: none; the surface: bare amorphous HfO₂; the earlier steps: 1 × HX on one O; the atoms to which its halves are drawn: Hf and OH)", "what_changes": "the halogen X", "here": "Cl"}], "method": {"slab": "The slab was cut from a glass that the learned potential PET-MAD-S 1.6 quenched from the melt, and that r²SCAN+rVV10 relaxed to zero stress. Its lower part is held, and carries three split water molecules. That potential placed the water, and annealed the slab, and r²SCAN+rVV10 then chose among several forms. For this record DFT relaxed all but the 49 held atoms of the slab's 95 (Hf₂₈H₇O₅₉Cl), in a periodic cell of 11.05 by 10.82 Å at 92° (1.19 nm²) that is 27.5 Å high.", "dft": "Plane-wave PAW DFT, with a cutoff of 540 eV (around which the plane waves fade out), the Γ point alone, Gaussian smearing of 0.01 eV and a dipole correction. Each gas is one molecule in a box, at the same cutoff. Structures were converged on r²SCAN+rVV10's own forces, to 0.03 eV/Å unless a doubt says otherwise, by our optimiser, in which a learned potential only chooses the next point. Each energy is then a single point with a search for lower electronic states, magnetic ones included. The values in HSE06-D3(BJ), rev-vdW-DF2, RPBE and ωB97M-V are such single points on r²SCAN+rVV10's structures, and not those methods' own minima or saddles. RPBE has no dispersion term, so can put a state that dispersion binds, as it does a large adsorbed molecule, far too high.", "search": "Paths were searched with the potential PET-MAD (PET-MAD-S 1.6, learned from r²SCAN without spin), with D3(BJ) added. From 3 choices of reacting atoms it relaxed 112 poses with the bonds half made, tried to climb from 16 of them to saddles, and drove the bonds from 10 other starts, and found 14 paths, repeats included. The choices were of these sorts: over two bonded atoms; over two atoms that aren't bonded. 5 of the lowest paths were then tried in DFT. The record gives one that runs downhill from the gas if there is one, and otherwise the lowest, preferring those without side reactions. Each saddle has a negative curvature in DFT, and was followed down on both sides. A lower path, or another reaction altogether, may exist. Any barrier between the gas and the path's start wasn't searched for in DFT. Beside those counts, a second search from 36 new starts, with another learned potential, offered DFT two further paths. DFT also relaxed an adsorbed form that an earlier search had met on this surface, for this step or another. That gave the adsorbed complex.", "zero_point_terms": "They are harmonic, from the vibrations of 14 atoms at and around the reacting bonds, with all the others held.", "warnings": "The optimiser's points go through the program's interface for dynamics, which can warn of a trajectory's energy whenever the search jumps to an unrelated structure. A real change of electronic state at a given structure shows against its single point, and is then listed as a doubt."}, "known_errors": ["This sort of step hasn't been checked against measurements. Where 17 saddles from the same search were set against experiments, mostly for small molecules on silicon and metals, r²SCAN+rVV10's energy from the gas was off by 0.38 eV on average (70% of their mean size), and too low in 16.", "In a random 44 steps with a whole barrier, a harder search from another seed moved that by a mean 0.04 eV (3%), and lowered no highest saddle by over 0.05 eV, but in two it found only a barrier 0.3 or 0.5 eV (5 or 48%) higher. Of eight with a partial or stray path, it lowered one by 1.05 eV (75% of those barriers' mean). Of 11 with no barrier, it gave a saddle in one. ", "Energies are electronic ones, extrapolated to no smearing, with no zero-point, thermal or entropy terms and no spin–orbit coupling. They hold for this slab and coverage, and the slab's size wasn't varied for this case.", "A surface that earlier steps prepared may not be in its lowest form. "], "doubts": ["This is one patch of 1.2 nm² of one glass, whose sites differ from each other and from other patches'.", "Some of these results are doubtful; see the notes after them."], "reacting_bonds": {"mechanism_searched": "The molecule's Cl goes to Hf. Its H goes to OH, which leaves as H₂O.", "site_and_mechanism": "over two bonded atoms", "bonds_to_form": ["Hf74–Cl96", "O72–H97"], "bonds_to_break": ["Cl96–H97"], "bonds_free_to_break_or_stay": ["O72–Hf55", "O72–Hf74"]}, "outcome": "One saddle was found on the path. The step's largest rise is from the adsorbed complex to the products apart. Once what leaves is taken away, Cl96 moves by 1.8 Å and bonds to Hf55. No path with both motions was calculated, and one may rise higher.", "values": [{"quantity": "barrier", "definition": "The energy of the saddle less that of the adsorbed complex. The path itself starts 0.32 eV above the latter, and no barrier between those two was calculated.", "eV": {"r²SCAN+rVV10": 0.54, "HSE06-D3(BJ)": 0.58, "rev-vdW-DF2": 0.52, "RPBE": 0.32, "ωB97M-V": 0.74}, "agreement": "The slab's 4 methods with dispersion span 0.22 eV, or 41% of r²SCAN+rVV10's value.", "zero_point_term_to_add_eV": {"r²SCAN+rVV10": -0.04}}, {"quantity": "saddle's energy from the gas", "definition": "The energy of the saddle less that of the reactants apart. It's negative where the saddle lies below the gas's level.", "eV": {"r²SCAN+rVV10": -0.08, "HSE06-D3(BJ)": -0.04, "rev-vdW-DF2": 0.01, "RPBE": 0.36, "ωB97M-V": 0.15}, "agreement": "The slab's 4 methods with dispersion disagree on the sign, and span 0.23 eV. RPBE, without dispersion, has the opposite sign to r²SCAN+rVV10.", "zero_point_term_to_add_eV": {"r²SCAN+rVV10": 0.0}}, {"quantity": "reverse barrier", "definition": "The energy of the saddle less that of the path's end.", "eV": {"r²SCAN+rVV10": 0.18, "HSE06-D3(BJ)": 0.24, "rev-vdW-DF2": 0.14, "RPBE": 0.21, "ωB97M-V": 0.25}, "agreement": "The slab's 4 methods with dispersion span 0.11 eV, or 61% of r²SCAN+rVV10's value.", "zero_point_term_to_add_eV": {"r²SCAN+rVV10": -0.13}}, {"quantity": "largest rise", "definition": "Each method's own largest rise from one state to a later one, between the reactants and the products, among the states that it calculated. In r²SCAN+rVV10 it's from the adsorbed complex to the products apart. In r²SCAN+rVV10 its surface after the step lies 0.42 eV above the lowest product found, so a better way to the gas may need up to that much less.", "eV": {"r²SCAN+rVV10": 0.77, "HSE06-D3(BJ)": 0.69, "rev-vdW-DF2": 0.68, "RPBE": 0.36, "ωB97M-V": 0.75}, "agreement": "The slab's 4 methods with dispersion span 0.09 eV, or 12% of r²SCAN+rVV10's value.", "zero_point_term_to_add_eV": {"r²SCAN+rVV10": -0.01}}, {"quantity": "adsorption energy", "definition": "The energy of the adsorbed complex less that of the reactants apart. It's negative where the gas binds, before it reacts. Only places near the reacting sites were searched.", "eV": {"r²SCAN+rVV10": -0.62, "HSE06-D3(BJ)": -0.63, "rev-vdW-DF2": -0.51, "RPBE": 0.05, "ωB97M-V": -0.59}, "agreement": "The slab's 4 methods with dispersion agree on the sign, and span 0.12 eV, or 19% of r²SCAN+rVV10's value. RPBE, without dispersion, has the opposite sign to r²SCAN+rVV10.", "zero_point_term_to_add_eV": {"r²SCAN+rVV10": 0.05}}, {"quantity": "reaction energy", "definition": "The energy of the products apart less that of the reactants apart. It's negative where the step releases energy. The surface after was relaxed from this path's end, and may not be in its lowest form.", "eV": {"r²SCAN+rVV10": 0.16, "HSE06-D3(BJ)": 0.06, "rev-vdW-DF2": 0.17, "RPBE": 0.14, "ωB97M-V": 0.17}, "agreement": "The slab's 4 methods with dispersion agree on the sign, and span 0.11 eV, or 69% of r²SCAN+rVV10's value. RPBE, without dispersion, has the same sign as r²SCAN+rVV10.", "zero_point_term_to_add_eV": {"r²SCAN+rVV10": 0.04}}, {"quantity": "reaction energy to the lowest product found", "definition": "The same equation's energy, to the lowest product found, which a learned potential proposed, and DFT relaxed. No path to that product was calculated. This case's series take this value. Its route or site: over two bonded atoms. In it Hf55 is bonded to O70, O66, O81, O51, O44 and Cl96; Hf74 is bonded to O82, O77, O58, O51, O66 and Cl96; Cl96 is bonded to Hf55 and Hf74. The lowest product also has Hf24–O81, Hf79–O81 and Hf84–Cl94 formed, and Hf24–O51 and Hf79–Cl94 parted, which its energy includes.", "eV": {"r²SCAN+rVV10": -0.27, "HSE06-D3(BJ)": -0.38, "rev-vdW-DF2": -0.24, "RPBE": -0.33, "ωB97M-V": -0.29}, "agreement": "The slab's 4 methods with dispersion agree on the sign, and span 0.14 eV, or 52% of r²SCAN+rVV10's value. RPBE, without dispersion, has the same sign as r²SCAN+rVV10."}, {"quantity": "reaction energy before anything leaves", "definition": "The energy of the path's end less that of the reactants apart.", "eV": {"r²SCAN+rVV10": -0.26, "HSE06-D3(BJ)": -0.28, "rev-vdW-DF2": -0.13, "RPBE": 0.16, "ωB97M-V": -0.09}, "agreement": "The slab's 4 methods with dispersion agree on the sign, and span 0.19 eV, or 73% of r²SCAN+rVV10's value. RPBE, without dispersion, has the opposite sign to r²SCAN+rVV10.", "zero_point_term_to_add_eV": {"r²SCAN+rVV10": 0.13}}, {"quantity": "desorption energy of what leaves", "definition": "The energy of the products apart less that of the path's end. It includes the surface's relaxation afterwards, and no barrier to it was searched for. In r²SCAN+rVV10 its surface after the step lies 0.42 eV above the lowest product found, so a better way to the gas may need up to that much less.", "eV": {"r²SCAN+rVV10": 0.42, "HSE06-D3(BJ)": 0.34, "rev-vdW-DF2": 0.3, "RPBE": -0.01, "ωB97M-V": 0.26}, "agreement": "The slab's 4 methods with dispersion agree on the sign, and span 0.16 eV, or 38% of r²SCAN+rVV10's value.", "zero_point_term_to_add_eV": {"r²SCAN+rVV10": -0.09}}], "rate_constants": {"about": "log₁₀ of rates in s⁻¹ over one saddle at one site, by harmonic transition-state theory. Each takes its method's energies, and r²SCAN+rVV10's quantum vibrations of the atoms that the zero-point terms cover, with those under 50 cm⁻¹ raised to that. The spread is that of the methods with dispersion. It isn't the whole error, since tunnelling, other paths, anharmonic motion and the other atoms' entropy are left out. None is given where a barrier is too low for the theory, or from a molecule that the method binds by under 3kT. They haven't been checked against measurements, and aren't rates of growth or etching.", "tables": [{"of": "From the gas over the saddle. It's for a free site and an ideal gas at 1 Torr, and holds while adsorbed molecules mostly desorb again. None is given where they would mostly fill the site. The products lie above this saddle, so the whole step can be far slower.", "rates": [{"celsius": 25, "log10_per_second": {"r²SCAN+rVV10": 4.1, "HSE06-D3(BJ)": null, "rev-vdW-DF2": 2.6, "RPBE": -3.4, "ωB97M-V": 0.1}}, {"celsius": 250, "log10_per_second": {"r²SCAN+rVV10": 3.5, "HSE06-D3(BJ)": 3.1, "rev-vdW-DF2": 2.6, "RPBE": -0.8, "ωB97M-V": 1.2}, "spread_in_decades": 2.3}, {"celsius": 600, "log10_per_second": {"r²SCAN+rVV10": 3.2, "HSE06-D3(BJ)": 3.0, "rev-vdW-DF2": 2.7, "RPBE": 0.6, "ωB97M-V": 1.8}, "spread_in_decades": 1.4}]}, {"of": "From the adsorbed complex over the saddle. The molecule can desorb instead, so this doesn't rank gases by how readily they react. The products lie above this saddle, so the whole step can be far slower.", "rates": [{"celsius": 25, "log10_per_second": {"r²SCAN+rVV10": 4.2, "HSE06-D3(BJ)": 3.4, "rev-vdW-DF2": 4.5, "RPBE": null, "ωB97M-V": 0.7}, "spread_in_decades": 3.8}, {"celsius": 250, "log10_per_second": {"r²SCAN+rVV10": 7.8, "HSE06-D3(BJ)": 7.3, "rev-vdW-DF2": 7.9, "RPBE": null, "ωB97M-V": 5.8}, "spread_in_decades": 2.1}, {"celsius": 600, "log10_per_second": {"r²SCAN+rVV10": 9.6, "HSE06-D3(BJ)": 9.3, "rev-vdW-DF2": 9.7, "RPBE": null, "ωB97M-V": 8.4}, "spread_in_decades": 1.3}]}, {"of": "Backwards from the path's end over the saddle. The molecule can desorb instead, so this doesn't rank gases by how readily they react.", "rates": [{"celsius": 25, "log10_per_second": {"r²SCAN+rVV10": 11.5, "HSE06-D3(BJ)": 10.4, "rev-vdW-DF2": null, "RPBE": null, "ωB97M-V": 10.3}}, {"celsius": 250, "log10_per_second": {"r²SCAN+rVV10": 11.9, "HSE06-D3(BJ)": 11.2, "rev-vdW-DF2": null, "RPBE": null, "ωB97M-V": 11.2}}, {"celsius": 600, "log10_per_second": {"r²SCAN+rVV10": 12.1, "HSE06-D3(BJ)": 11.7, "rev-vdW-DF2": null, "RPBE": null, "ωB97M-V": null}}]}]}, "states": {"about": "All of these are r²SCAN+rVV10's, unless a key names another method. An atom's number is its place in the cell, and a bonded neighbour is any atom within about 1.3 times the sum of the covalent radii, which at a saddle can be a mere contact. Energies count from the surface before the step, with any arriving gas far away. An imaginary wavenumber is from DFT's curvature along a direction that the optimiser's model gave, so its size is a lower limit. Stiff vibrations are the harmonic ones above 1300 cm⁻¹, of the atoms around the reacting bonds alone. A slab's gap and edges are those of the whole thin slab at its k-points, surface states and underside included, so they aren't the material's own. Where a molecule has no bound empty level, its LUMO is a state of its box. The dipole is the whole cell's, and is positive where its positive end is on top.", "in_order": [{"state": "the surface before the step", "is": "a minimum", "lengths_Å": {"O72–Hf55": 2.12, "O72–Hf74": 2.15}, "stiff_vibrations_per_cm": [3542], "bonded_neighbours_Å": {"Hf55": "O81 1.98, O70 1.99, O72 2.12, O51 2.16, O44 2.18, O66 2.22", "O72": "H95 0.98, Hf55 2.12, Hf74 2.15", "Hf74": "O77 1.96, O82 1.98, O58 2.00, O72 2.15, O66 2.21"}, "bader_charges_e": {"Hf55": 2.69, "O72": -1.32, "Hf74": 2.67}, "gap_eV": {"r²SCAN+rVV10": 4.3, "HSE06-D3(BJ)": 5.38}, "band_edges_from_the_vacuum_eV": {"r²SCAN+rVV10": {"highest_filled": -7.19, "lowest_empty": -2.89}, "HSE06-D3(BJ)": {"highest_filled": -7.9, "lowest_empty": -2.51}}, "dipole_e_Å": -0.43}, {"state": "the arriving gas", "is": "a molecule of HCl", "lengths_Å": {"Cl96–H97": 1.28}, "stiff_vibrations_per_cm": [2974], "bonded_neighbours_Å": {"Cl96": "H97 1.28", "H97": "Cl96 1.28"}, "bader_charges_e": {"Cl96": -0.29, "H97": 0.29}, "homo_lumo_gap_eV": {"r²SCAN+rVV10": 7.77, "HSE06-D3(BJ)": 8.29}}, {"state": "the adsorbed complex", "is": "a minimum off the path, the lowest that was found with the gas whole, which may lie at another site", "energy_eV": -0.62, "lengths_Å": {"Cl96–H97": 1.33, "Cl96–Hf62": 3.02, "H97–Cl94": 2.05}, "stiff_vibrations_per_cm": [2332, 3650], "bonded_neighbours_Å": {"Hf62": "O42 1.99, O78 2.02, O61 2.04, O80 2.10, O53 2.14, O54 2.24, Cl96 3.02", "Cl94": "Hf79 2.51", "Cl96": "H97 1.33, Hf62 3.02", "H97": "Cl96 1.33"}, "bader_charges_e": {"Hf62": 2.67, "Cl94": -0.69, "Cl96": -0.41, "H97": 0.38, "sum over the atoms from the gas": -0.03}, "gap_eV": {"r²SCAN+rVV10": 4.32, "HSE06-D3(BJ)": 5.41}, "dipole_e_Å": -0.34, "other_bonds_since_the_reactants": "Hf62–Cl96 formed"}, {"state": "the path's start", "is": "a minimum", "energy_eV": -0.3, "lengths_Å": {"Hf74–Cl96": 3.0, "O72–H97": 3.22, "Cl96–H97": 1.28, "O72–Hf55": 2.1, "O72–Hf74": 2.17}}, {"state": "the saddle", "is": "a saddle", "energy_eV": -0.08, "lengths_Å": {"Hf74–Cl96": 2.75, "O72–H97": 1.27, "Cl96–H97": 1.49, "O72–Hf55": 2.14, "O72–Hf74": 2.38}, "angles_deg": {"H97–Cl96–Hf74": 64, "O72–Hf74–Cl96": 62, "Cl96–H97–O72": 152, "Hf55–O72–H97": 143, "Hf74–O72–H97": 80}, "imaginary_wavenumber_per_cm": 298, "stiff_vibrations_per_cm": [1347, 3100], "bonded_neighbours_Å": {"Hf55": "O81 1.97, O70 1.98, O72 2.14, O51 2.15, O44 2.15, O66 2.21", "O72": "H95 1.00, Hf55 2.14, Hf74 2.38", "Hf74": "O77 1.94, O82 1.97, O58 2.04, O66 2.26, O72 2.38, Cl96 2.75", "Cl96": "H97 1.49, Hf74 2.75", "H97": "Cl96 1.49"}, "bader_charges_e": {"Hf55": 2.69, "O72": -1.3, "Hf74": 2.65, "Cl96": -0.58, "H97": 0.52}, "gap_eV": {"r²SCAN+rVV10": 4.33, "HSE06-D3(BJ)": 5.42}, "dipole_e_Å": -0.65}, {"state": "the path's end", "is": "a minimum", "energy_eV": -0.26, "lengths_Å": {"Hf74–Cl96": 2.48, "O72–H97": 1.0, "Cl96–H97": 1.91, "O72–Hf55": 2.15, "O72–Hf74": 3.52}, "stiff_vibrations_per_cm": [1626, 3036, 3323], "bonded_neighbours_Å": {"Hf55": "O81 1.95, O70 1.98, O51 2.14, O72 2.15, O44 2.18, O66 2.22", "O72": "H95 0.99, H97 1.00, Hf55 2.15", "Hf74": "O77 1.92, O82 1.96, O58 2.06, O66 2.30, Cl96 2.48", "Cl96": "Hf74 2.48", "H97": "O72 1.00"}, "bader_charges_e": {"Hf55": 2.7, "O72": -1.27, "Hf74": 2.62, "Cl96": -0.69, "H97": 0.63}, "gap_eV": {"r²SCAN+rVV10": 4.35, "HSE06-D3(BJ)": 5.44}, "dipole_e_Å": -0.68}, {"state": "the surface after the step", "is": "a minimum", "lengths_Å": {"Hf74–Cl96": 2.59}, "bonded_neighbours_Å": {"Hf55": "O81 1.96, O70 1.98, O51 2.15, O44 2.15, O66 2.23, Cl96 2.53", "Hf74": "O77 1.95, O82 1.97, O58 1.99, O66 2.24, O51 2.59, Cl96 2.59", "Cl96": "Hf55 2.53, Hf74 2.59"}, "bader_charges_e": {"Hf55": 2.65, "Hf74": 2.63, "Cl96": -0.69}, "gap_eV": {"r²SCAN+rVV10": 4.27, "HSE06-D3(BJ)": 5.33}, "band_edges_from_the_vacuum_eV": {"r²SCAN+rVV10": {"highest_filled": -7.43, "lowest_empty": -3.16}, "HSE06-D3(BJ)": {"highest_filled": -8.12, "lowest_empty": -2.79}}, "dipole_e_Å": -0.62, "other_bonds_since_the_reactants": "Hf55–Cl96 formed"}, {"state": "the leaving gas", "is": "a molecule of H₂O", "lengths_Å": {"O72–H97": 0.96}, "stiff_vibrations_per_cm": [1642, 3810, 3913], "bonded_neighbours_Å": {"O72": "H97 0.96, H95 0.96", "H97": "O72 0.96"}, "bader_charges_e": {"O72": -1.14, "H97": 0.57}, "homo_lumo_gap_eV": {"r²SCAN+rVV10": 7.22, "HSE06-D3(BJ)": 7.97}}]}, "structures": {"about": "Positions in Å of the reacting groups and the atoms that hold them, with the vacuum along +z. The minima and saddles are r²SCAN+rVV10's. The slab is periodic in its plane, so two bonded atoms may be printed a cell apart.", "the path's start": "O44 5.71 4.46 13.67; O51 3.73 3.07 14.75; Hf55 5.12 4.37 15.76; O58 4.48 0.39 14.50; O66 6.28 2.54 15.25; O70 6.38 5.77 16.40; O72 4.82 3.01 17.34; Hf74 4.95 1.09 16.33; O77 6.62 0.11 16.64; O81 3.59 5.62 15.70; O82 3.44 -0.17 16.62; H95 4.00 3.11 17.85; Cl96 4.69 0.50 19.26; H97 5.67 1.13 19.80", "the saddle": "O44 5.71 4.45 13.68; O51 3.73 3.10 14.76; Hf55 5.12 4.41 15.74; O58 4.50 0.40 14.52; O66 6.27 2.57 15.34; O70 6.40 5.78 16.40; O72 4.61 3.16 17.40; Hf74 4.98 1.04 16.39; O77 6.59 -0.04 16.56; O81 3.61 5.67 15.70; O82 3.44 -0.16 16.63; H95 3.65 3.21 17.66; Cl96 5.48 1.27 19.08; H97 5.10 2.53 18.39", "the path's end": "O44 5.72 4.46 13.68; O51 3.74 3.17 14.84; Hf55 5.12 4.51 15.77; O58 4.46 0.46 14.49; O66 6.23 2.62 15.45; O70 6.44 5.86 16.38; O72 4.54 4.13 17.80; Hf74 5.00 0.92 16.42; O77 6.59 -0.14 16.55; O81 3.65 5.78 15.63; O82 3.50 -0.32 16.59; H95 3.57 3.96 17.91; Cl96 5.26 1.56 18.80; H97 4.95 3.38 18.32"}, "notes_on_the_results": {"doubts": ["One of the adsorbed forms that were tried reacted as DFT relaxed it, by this step or another, so there may be a way with no barrier.", "In the adsorbed complex, from which the barrier counts, the gas is bonded to Hf62 and not to the reacting site. It binds there by 0.62 eV in r²SCAN+rVV10, so much of that value may be its release, and not the reaction's own barrier."]}, "run_times": ["search for the lowest product with the learned potential PET-MAD and D3(BJ) (95 atoms): 228 s on 16 vCPUs (Intel Xeon).", "r²SCAN+rVV10 relaxation, with the learned potential PET-MAD choosing the steps, 12 runs (93 to 97 atoms): 44 to 662 s each on 16 vCPUs (AMD EPYC, AMD EPYC 9755, Intel Xeon, Intel Xeon 6975P-C).", "r²SCAN+rVV10 single point, with a search for lower electronic states, 15 runs (93 to 97 atoms): 77 to 835 s each on 16 vCPUs (AMD EPYC, AMD EPYC 9755, Intel Xeon).", "r²SCAN+rVV10 relaxation of a molecule in the DFT code, with the learned potential PET-MAD choosing the steps, 2 runs (2 to 3 atoms): 11 to 36 s each on 8 vCPUs (AMD EPYC, Intel Xeon).", "r²SCAN+rVV10 single point of a molecule in the DFT code, with a search for lower electronic states, 2 runs (2 to 3 atoms): 15 to 30 s each on 8 vCPUs (AMD EPYC, Intel Xeon).", "relaxations with the learned potential PET-MAD and D3(BJ) (95 atoms): 235 s on 8 vCPUs (AMD EPYC).", "search for the step's paths with the learned potential PET-MAD and D3(BJ) (97 atoms): 3,031 s on 16 vCPUs (AMD EPYC).", "starts for a second search with the learned potential PET-MAD and D3(BJ) (97 atoms): 269 s on 8 vCPUs (AMD EPYC).", "searches for saddles and their ends with a learned potential, and not DFT (97 atoms): 122 s on one shared H100.", "single points on a second search's paths with the learned potential PET-MAD and D3(BJ) (97 atoms): 195 s on 4 vCPUs (AMD EPYC).", "r²SCAN+rVV10 search for saddles and their ends in the DFT code, with the learned potential PET-MAD choosing the steps (97 atoms): 1,857 s on 16 vCPUs (AMD EPYC 9755).", "rev-vdW-DF2 single point, with a search for lower electronic states, 2 runs (94 to 95 atoms): 100 to 126 s each on 16 vCPUs (AMD EPYC 9755).", "RPBE single point, with a search for lower electronic states, 2 runs (94 to 95 atoms): 63 to 74 s each on 16 vCPUs (AMD EPYC 9755).", "HSE06-D3(BJ) single point, with a search for lower electronic states (94 atoms): 18 s on one H100.", "ωB97M-V single point, with a search for lower electronic states (94 atoms): 44 s on one H100.", "rev-vdW-DF2 single point of a molecule in the DFT code, with a search for lower electronic states, 2 runs (2 to 3 atoms): 12 to 25 s each on 8 vCPUs (AMD EPYC, Intel Xeon).", "RPBE single point of a molecule in the DFT code, with a search for lower electronic states, 2 runs (2 to 3 atoms): 6 to 14 s each on 8 vCPUs (AMD EPYC, Intel Xeon).", "HSE06-D3(BJ) single point of a molecule in the DFT code, with a search for lower electronic states, 2 runs (2 to 3 atoms): 14 to 24 s each on 8 vCPUs (AMD EPYC, Intel Xeon).", "ωB97M-V single point of a molecule in the DFT code, with a search for lower electronic states, 2 runs (2 to 3 atoms): 33 to 83 s each on 8 vCPUs (AMD EPYC, Intel Xeon).", "HSE06-D3(BJ) single point, with a search for lower electronic states (95 atoms): 501 s on 16 vCPUs (AMD EPYC).", "ωB97M-V single point, with a search for lower electronic states (95 atoms): 2,282 s on 16 vCPUs (Intel Xeon).", "rev-vdW-DF2 single points on 4 structures in the DFT code, with a search for lower electronic states (97 atoms): 393 s on 16 vCPUs (AMD EPYC 9755).", "RPBE single points on 4 structures in the DFT code, with a search for lower electronic states (97 atoms): 345 s on 16 vCPUs (AMD EPYC 9755).", "HSE06-D3(BJ) single points on 4 structures in the DFT code, with a search for lower electronic states (97 atoms): 99 s on one H100.", "ωB97M-V single points on 4 structures in the DFT code, with a search for lower electronic states (97 atoms): 179 s on one H100.", "r²SCAN+rVV10 force constants by finite differences in the DFT code, 5 runs (94 to 97 atoms): 569 to 1,497 s each on 16 vCPUs (AMD EPYC, AMD EPYC 9755, Intel Xeon).", "r²SCAN+rVV10 force constants by finite differences in the DFT code, 2 runs (2 to 3 atoms): 27 to 99 s each on 8 vCPUs (AMD EPYC, Intel Xeon)."]}